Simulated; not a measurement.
{"formula": "Ti3MoGa", "space_group": "Cmcm", "property": "Bader charges", "method": {"name": "r²SCAN, with Bader's analysis of an all-electron density by linearised augmented plane waves (LAPW), on the structure that was relaxed by PAW", "program": "The DFT code, after a first analysis in the DFT code", "known_error": "LAPW is used since a first analysis by PAW showed a very flat density between the atoms. There a small change of the density can create, remove or multiply the electrons outside the atoms, and the DFT code warns that even a small error or strain can change an atom's charge by over 1 e. We give no figure for LAPW's own error, and these values are for one functional, one volume and one k-mesh, and for its default basis. A larger basis can still change or remove a faint maximum."}, "notes": ["Sites are numbered by element in the order of the structure's list, and are given only where an element's atoms differ by 0.05 e or more.", "A Bader charge is not an oxidation state: in a salt it's usually smaller, and in an alloy it also counts how the atoms share the space.", "Our own script averages the atoms' charges, and gives any maximum of the density on a bond between two like atoms of a non-metal or metalloid to those atoms.", "Electrons between the atoms, as in an electride, count as an atom's unless the density has a maximum there."], "values": {"mean_charges_e": {"Ti": 0.87, "Mo": -1.29, "Ga": -1.16}, "charges_of_unlike_sites_e": {"Ti1": 0.8, "Ti2": 1.16, "Ti3": 0.65}, "mean_basin_volumes_Å3": {"Ti": 12.4, "Mo": 22.4, "Ga": 19.2}, "electrons_outside_the_atoms_per_formula_unit": 0.16}, "structure": {"cell": {"a": 4.345, "b": 16.706, "c": 4.384}, "sites": [["Ti", "4c", 0, 0.054, 0.25], ["Ti", "4c", 0, 0.2506, 0.25], ["Ti", "4c", 0, 0.4446, 0.25], ["Mo", "4c", 0, 0.8459, 0.25], ["Ga", "4c", 0, 0.6543, 0.25]], "relaxed_in": "r²SCAN", "starting_structure": "a calculated one from the Alexandria database"}, "ground_state": {"method": "r²SCAN", "program": "dft", "energy_above_hull_meV_per_atom": 41, "magnetic_order": "none"}, "notes_on_the_results": {"notes": ["The density has maxima away from the nuclei, whose 0.16 electrons per formula unit belong to no atom.", "Those maxima are faint: on the way to a nearby nucleus the density falls by at most 0.14%. The charges of a formula unit's atoms add up to the electrons outside the atoms, and so depend on them too.", "No other run in this record confirms LAPW's figures."]}, "run_times": {"this_property": ["r²SCAN single point with Bader charges (10 atoms, 540 k-points): 55 s on 4 vCPUs (AMD EPYC).", "r²SCAN all-electron LAPW single point with Bader charges (10 atoms, 540 k-points): 4.3 min on 4 vCPUs (Intel Xeon).", "Together these used 21 vCPU-minutes."]}}